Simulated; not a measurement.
{"formula": "La2CuInSe5", "space_group": "Pnma", "property": "band gap under pressure", "method": {"name": "r²SCAN, from cells of slightly less and more volume with the shape and atoms relaxed, at 0 K", "program": "dft", "known_error": "In our tests of r²SCAN on nine mostly stiff crystals without moments, the gap's dE/d ln V was on average 1.0 eV from the measured one and its dE/dP 7 meV per GPa, though a soft crystal's error per GPa can be many times that."}, "notes": ["The remaining notes are on the crystal's structure and ground state.", "r²SCAN puts Cu's and Ag's filled d levels too high, so such a compound's gap is typically 0.6 to 1.1 eV too narrow, and can close."], "structure": {"cell": {"a": 12.188, "b": 4.121, "c": 17.594}, "sites": [["La", "4c", 0.0204, 0.25, 0.178], ["La", "4c", 0.3629, 0.25, 0.0933], ["Cu", "4c", 0.4244, 0.25, 0.498], ["In", "4c", 0.3083, 0.25, 0.8616], ["Se", "4c", 0.0148, 0.25, 0.6944], ["Se", "4c", 0.1022, 0.25, 0.9249], ["Se", "4c", 0.1098, 0.25, 0.4625], ["Se", "4c", 0.2585, 0.25, 0.2723], ["Se", "4c", 0.319, 0.25, 0.6133]], "relaxed_in": "r²SCAN", "starting_structure": "a measured one from the Crystallography Open Database"}, "values": {"gap_slope_with_pressure_meV_per_GPa": 18.8, "gap_slope_with_log_volume_eV": -1.28, "least_direct_gap_slope_with_log_volume_eV": -1.28, "hydrostatic_bulk_modulus_GPa": 68.1}, "ground_state": {"method": "r²SCAN", "program": "dft", "energy_above_hull_meV_per_atom": 0, "band_gap_eV": 0.79, "magnetic_order": "none"}, "notes_on_the_results": {"notes": ["With 2% less and more volume (steps of 0.02 in ln V), and the shape and atoms relaxed, the pressure changes by +1.42 and −1.30 GPa, which is a bulk modulus of 68.1 GPa. Each 1% of volume changes a by 0.36%, b by 0.23% and c by 0.41%.", "The r²SCAN gap changes by +24 meV when squeezed and by −27 meV when stretched, so dE/d ln V is −1.28 eV and dE/dP is 18.8 meV per GPa.", "The gap stays direct, so the least direct gap has nearly the same slope."]}, "run_times": {"this_property": ["r²SCAN relaxation in a fixed cell, 6 runs (36 atoms, 60 k-points): from 90 s to 3.0 min (both of those: 5 steps) on 16 vCPUs (Intel Xeon), summing to 12 min.", "r²SCAN single point with band energies, 3 runs (36 atoms, bands at 21 k-points): from 20 s to 39 s (both of those: 24 k-points) on 16 vCPUs, summing to 87 s.", "Together these used 3.6 vCPU-hours."]}}